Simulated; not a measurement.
{"formula": "ZnO", "space_group": "R3m", "property": "electric field gradients and quadrupole couplings", "method": {"name": "r²SCAN", "program": "dft", "known_error": "In our tests on 74 crystals, 83 quadrupole couplings of various elements lay typically 10% from the measured ones, and within 25% four times in five, though small ones can be far off."}, "notes": ["The gradients are for atoms at rest. Vzz is the tensor's principal value of largest size. A coupling is the size of eQVzz/h, for the isotope's tabulated quadrupole moment Q (Stone, IAEA, INDC(NDS)-0833, 2021). A site's number counts its element's sites in the structure's order.", "The remaining notes are on the crystal's structure and ground state.", "The gap of an oxide of Zn, Cd, In or tetravalent Sn in r²SCAN is often half the real one."], "values": {"sites": {"Zn1": {"Vzz_1e21_V_per_m2": 0.32, "asymmetry": 0.0, "Vzz_axis": "along c (towards a neighbouring O)", "isotope": "67Zn", "quadrupole_coupling_size_MHz": 0.956, "highest_NQR_line_MHz": 0.287}, "Zn2": {"Vzz_1e21_V_per_m2": 0.086, "asymmetry": 0.0, "Vzz_axis": "along c (towards a neighbouring O)", "isotope": "67Zn", "quadrupole_coupling_size_MHz": 0.255, "highest_NQR_line_MHz": 0.076}, "Zn3": {"Vzz_1e21_V_per_m2": 0.139, "asymmetry": 0.0, "Vzz_axis": "along c (towards a neighbouring O)", "isotope": "67Zn", "quadrupole_coupling_size_MHz": 0.411, "highest_NQR_line_MHz": 0.123}, "Zn4": {"Vzz_1e21_V_per_m2": 0.27, "asymmetry": 0.0, "Vzz_axis": "along c (towards a neighbouring O)", "isotope": "67Zn", "quadrupole_coupling_size_MHz": 0.802, "highest_NQR_line_MHz": 0.24}, "O1": {"Vzz_1e21_V_per_m2": -0.057, "asymmetry": 0.0, "isotope": "17O", "quadrupole_coupling_size_MHz": 0.035, "highest_NQR_line_MHz": 0.011}, "O2": {"Vzz_1e21_V_per_m2": -0.051, "asymmetry": 0.0, "isotope": "17O", "quadrupole_coupling_size_MHz": 0.032, "highest_NQR_line_MHz": 0.01}, "O3": {"Vzz_1e21_V_per_m2": 0.073, "asymmetry": 0.0, "isotope": "17O", "quadrupole_coupling_size_MHz": 0.045, "highest_NQR_line_MHz": 0.014}, "O4": {"Vzz_1e21_V_per_m2": -0.177, "asymmetry": 0.0, "isotope": "17O", "quadrupole_coupling_size_MHz": 0.11, "highest_NQR_line_MHz": 0.033}}}, "structure": {"cell": {"a": 3.226, "c": 31.421}, "sites": [["Zn", "3a", 0, 0, 0], ["Zn", "3a", 0, 0, 0.1666], ["Zn", "3a", 0, 0, 0.4167], ["Zn", "3a", 0, 0, 0.5832], ["O", "3a", 0, 0, 0.0629], ["O", "3a", 0, 0, 0.2294], ["O", "3a", 0, 0, 0.4795], ["O", "3a", 0, 0, 0.6461]], "relaxed_in": "r²SCAN", "starting_structure": "a calculated one from the Open Quantum Materials Database"}, "ground_state": {"method": "r²SCAN", "program": "dft", "energy_above_hull_meV_per_atom": 0, "magnetic_order": "none"}, "run_times": {"this_property": ["r²SCAN single point with electric field gradients (8 atoms, 432 k-points): 10 s on 4 vCPUs (AMD EPYC)."]}}